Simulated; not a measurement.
{"formula": "CrHfF6", "space_group": "I4/mmm", "property": "phonon spectrum", "method": {"name": "harmonic phonons by finite displacements in r²SCAN+U", "program": "Our DFT code for the forces and phonopy 4.13 for the interpolation, with our own scripts for the force constants and sums", "known_error": "In our tests of r²SCAN, 11 of 136 crystals with a measured structure had an imaginary mode, and in 7 crystals whose lowest mode was at 20i to 73i cm⁻¹, VASP's lay within 9 cm⁻¹ of it."}, "notes": ["The force constants are from frozen waves at 5 distinct wavevectors, on a superlattice that is at least 11 Å across.", "Its magnetic state has less symmetry than its space group, as has any distortion that comes with it, which can split modes, and where it makes two kinds of one named point, the softer is listed.", "The LO–TO splitting is from Born charges and ε∞ found by perturbation theory in our DFT code with PBEsol+U, on the crystal as relaxed in PBEsol+U, with a U of 2.8 eV on Cr, so the longitudinal modes and the highest frequency are less sure than the rest.", "The zone's boundary is listed only where a wave doubles the cell.", "The dispersion's lines are in the reciprocal axes of the conventional cell, and run from Γ up to the wave that doubles the primitive cell. A point with * is interpolated, which is least sure for the lowest branches, and can make a real mode imaginary. At ζ = 0 the longitudinal modes have their shift for that direction. The moments make some equivalent directions unlike. Each line is only one of those, and its indices don't say which.", "A negative frequency is an imaginary one.", "Wavevectors q are in the reciprocal axes of the conventional cell.", "The values leave out spin–orbit coupling.", "The remaining notes are on the crystal's structure and ground state.", "In our tests on five chlorides and bromides, the gap in r²SCAN with a U was up to 1.5 eV too narrow. We have tested no fluoride, whose gap may be several eV too narrow.", "r²SCAN+U can choose the wrong magnetic order, or give one to a crystal that really has none."], "caution": "Some of these results are doubtful; see the notes after them.", "structure": {"cell": {"a": 5.682, "c": 8.57}, "sites": [["Cr", "2a", 0, 0, 0], ["Hf", "2b", 0, 0, 0.5], ["F", "4e", 0, 0, 0.2693], ["F", "8h", 0.2495, 0.2495, 0]], "relaxed_in": "r²SCAN+U (U = 1 eV on Cr)", "starting_structure": "a calculated one, made by putting other elements into a structure from the Materials Project or the Crystallography Open Database and relaxing it with the learned potential PET-OMat"}, "values": {"has_imaginary_modes": true, "most_imaginary_frequency_cm-1": -27, "most_imaginary_at": "Γ", "highest_frequency_cm-1": 666, "optical_frequencies_at_gamma_cm-1": [-27, -20, -20, 108, 108, 149, 181, 186, 186, 199, 226, 226, 247, 298, 298, 467, 491, 513, 517, 517, 662], "frequencies_at_zone_boundary_cm-1": {"q = (0, 0, 1)": [-27, 26, 26, 82, 82, 83, 126, 126, 130, 152, 187, 187, 202, 202, 250, 260, 305, 305, 467, 504, 516, 516, 590, 651], "q = (1/2, 1/2, 0)": [-18, 51, 51, 65, 82, 124, 133, 135, 153, 168, 175, 176, 186, 202, 222, 231, 316, 333, 494, 499, 516, 516, 610, 630], "q = (1/2, 0, 1/2)": [65, 71, 73, 73, 92, 109, 113, 135, 149, 168, 180, 195, 210, 219, 231, 239, 269, 293, 415, 482, 526, 552, 627, 663]}, "dispersion_cm-1": {"(ζ, 0, 0)": {"ζ = 0": [-27, -21, -21, 0, 0, 0, 108, 117, 149, 181, 186, 199, 220, 225, 225, 247, 299, 299, 467, 491, 513, 517, 639, 662], "ζ = 1/4*": [32, 35, 35, 49, 61, 79, 110, 127, 143, 177, 181, 198, 225, 225, 233, 234, 285, 295, 436, 493, 511, 539, 637, 665], "ζ = 1/2*": [52, 71, 75, 76, 96, 109, 114, 134, 152, 161, 177, 197, 210, 221, 228, 246, 269, 292, 415, 498, 507, 552, 630, 663], "ζ = 3/4*": [54, 63, 65, 84, 87, 96, 123, 130, 139, 140, 182, 199, 202, 210, 236, 256, 289, 301, 436, 502, 509, 539, 611, 654], "ζ = 1": [-27, 26, 26, 82, 82, 83, 126, 126, 130, 152, 187, 187, 202, 202, 250, 260, 305, 305, 467, 504, 516, 516, 590, 651]}, "(ζ, ζ, 0)": {"ζ = 0": [-27, -21, -21, 0, 0, 0, 108, 117, 149, 181, 186, 199, 220, 225, 225, 247, 299, 299, 467, 491, 513, 517, 639, 662], "ζ = 1/8*": [-20, 23, 25, 34, 37, 66, 109, 119, 145, 179, 185, 198, 221, 226, 228, 240, 288, 303, 464, 492, 512, 517, 639, 664], "ζ = 1/4*": [-19, 39, 43, 70, 86, 101, 114, 131, 137, 176, 180, 198, 203, 224, 228, 231, 286, 311, 467, 494, 511, 516, 634, 659], "ζ = 3/8*": [-18, 46, 50, 85, 90, 118, 131, 132, 136, 172, 175, 178, 199, 203, 227, 230, 315, 316, 487, 494, 511, 516, 621, 642], "ζ = 1/2": [-18, 51, 51, 65, 82, 124, 133, 135, 153, 168, 175, 176, 186, 202, 222, 231, 316, 333, 494, 499, 516, 516, 610, 630]}, "(0, 0, ζ)": {"ζ = 0": [-27, -21, -21, 0, 0, 0, 108, 108, 149, 186, 186, 192, 225, 225, 243, 247, 299, 299, 467, 513, 517, 517, 598, 662], "ζ = 1/4*": [-27, -6, -6, 21, 21, 40, 111, 111, 149, 182, 186, 186, 222, 222, 244, 248, 300, 300, 467, 511, 517, 517, 598, 661], "ζ = 1/2*": [-27, 12, 13, 51, 51, 74, 119, 119, 150, 155, 187, 187, 214, 214, 249, 249, 302, 302, 467, 508, 517, 517, 596, 657], "ζ = 3/4*": [-27, 22, 22, 73, 73, 88, 124, 124, 133, 152, 187, 187, 206, 206, 250, 256, 304, 304, 467, 505, 516, 516, 592, 652], "ζ = 1": [-27, 26, 26, 82, 82, 83, 126, 126, 130, 152, 187, 187, 202, 202, 250, 260, 305, 305, 467, 504, 516, 516, 590, 651]}}, "density_of_states": {"bin_width_cm-1": 40, "percent_of_modes": [3, 15, 9, 12, 12, 14, 3, 7, 1, 0, 2, 2, 8, 5, 0, 5, 4], "percent_imaginary": 0.4}, "mean_frequency_cm-1": null, "zero_point_energy_meV_per_atom": null, "vibrational_entropy_J_per_K_mol_atoms": null, "isochoric_heat_capacity_J_per_K_mol_atoms": null}, "ground_state": {"method": "r²SCAN+U", "program": "our DFT code", "energy_above_hull_meV_per_atom": 34, "magnetic_order": "antiferromagnetic"}, "notes_on_the_results": {"notes": ["There are imaginary modes at 4 of the 5 wavevectors that were calculated. The lowest calculated mode is 27i cm⁻¹ at Γ. It has 100% of its kinetic energy on F, and moves the atoms mostly perpendicular to c. F moves furthest. So the crystal would distort at 0 K, unless zero-point motion prevents it. Heat can make such a structure stable, which harmonic phonons can't show.", "The optical frequencies at Γ are without the shift of the longitudinal modes, which takes none above the highest.", "The sums over the modes don't count as values, since they need every mode to be real. With every imaginary mode, which is 0.4% of all, taken as a real one of the same size, the sums over the zone give a mean frequency of 254 cm⁻¹, a zero-point energy of 47.2 meV per atom, and at 298 K an entropy of 29.4 and a heat capacity of 21.3 J/(K·mol of atoms). The lowest gap in the spectrum runs from 260 to 269 cm⁻¹.", "The forces are those of its calculated antiferromagnetic order at 0 K.", "The remaining notes are on the crystal's structure and ground state.", "The lowest calculated mixture of competing phases rests on the fitted energy of Cr, with which that metal's compounds are usually off by 0.1 eV for each of its atoms, and seldom by over 0.3. Alloys and other metal-rich compounds of Cr are left out in r²SCAN+U, and one of them might lower the mixture."]}, "run_times": {"this_property": ["Our DFT code, r²SCAN+U single point, 38 runs (spin-polarised): from 11 s (16 atoms, 108 k-points) to 57 s (32 atoms, 54 k-points) on 16 vCPUs (AMD EPYC), summing to 24 min.", "Our DFT code, PBEsol+U single point, 5 runs (16 atoms, spin-polarised): from 10 s (32 k-points, light settings) to 30 s (150 k-points) on 4 vCPUs (AMD EPYC), summing to 77 s.", "Our DFT code, PBEsol+U search for the lowest filling of the orbitals, 2 runs (16 atoms, 8 k-points, spin-polarised, light settings): 4 to 10 s each on 4 vCPUs (AMD EPYC).", "Our DFT code, PBEsol+U relaxation (16 atoms, 32 k-points, spin-polarised, 6 steps): 26 s on 4 vCPUs (AMD EPYC).", "Our DFT code, PBEsol+U single point with band energies, 2 runs (16 atoms, 150 k-points, spin-polarised): 11 s (bands at 25 k-points) and 19 s (bands at 59 k-points) on 16 vCPUs (AMD EPYC).", "Our DFT code, PBEsol+U DFPT permittivity and Born charges with their ground state (16 atoms, 72 k-points, further k-points of its own for the field's response, spin-polarised): 29 s on 16 vCPUs (AMD EPYC).", "phonopy, phonon spectrum and thermal properties from given force constants (8 atoms): 6 s on 4 vCPUs (AMD EPYC).", "phonopy, phonon density of states from given force constants (8 atoms): 4 s on 4 vCPUs (AMD EPYC).", "phonopy, phonon dispersion from given force constants (8 atoms): 4 s on 4 vCPUs (AMD EPYC).", "Together these used 6.8 vCPU-hours."]}}